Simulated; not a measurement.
{"formula": "Cs6AuH3Br2", "space_group": "C2/m", "property": "relaxed structure and formation energy", "method": {"name": "r²SCAN+rVV10", "program": "our DFT code"}, "notes": ["A learned potential took the relaxation's first steps, and DFT finished it. No distortion of lower symmetry was looked for, except any that an order of spins or orbitals brings, so the crystal may be unstable against one.", "The values with spin–orbit coupling rest on a further run, with no atom moved. All the others leave it out. In our tests on six compounds, our DFT code and VASP differed by 0.01 eV per atom on average in the coupling's effect on the formation energy.", "The hull is built from a list of measured and predicted phases of these elements, in the same method. Most of those were relaxed by a learned potential and then loosely by DFT, which in a few left the potential's cell as it was.", "In our tests the cohesive energies of 22 transition metals missed by 0.4 eV per atom on average, and a compound carries its elements' errors in proportion.", "The formation energy leaves out zero-point energy, which matters with so much hydrogen.", "A label such as Cs1 counts that element's sites, in the structure's order.", "The formation energy is relative to bcc Cs, fcc Au, H₂ molecules and solid Br₂.", "Our list of phases has no other structure of this formula, so none was compared.", "In our tests on compounds of Rh, Ir, Pd, Pt or Au with oxygen or a halogen, the gap in r²SCAN+rVV10 was typically 30 to 50% narrower than HSE06's, which may itself be too wide."], "values": {"formation_energy_eV_per_atom": -0.841, "energy_above_hull_meV_per_atom": 50, "cohesive_energy_eV_per_atom": 2.38, "band_gap_eV": 2.73, "gap_is_direct": true, "least_direct_gap_eV": 2.73, "density_g_per_cm3": 4.16, "volume_Å3_per_atom": 38.53, "magnetic_order": "none", "formation_energy_with_spin_orbit_eV_per_atom": -0.83, "band_gap_with_spin_orbit_eV": 2.66, "least_direct_gap_with_spin_orbit_eV": 2.66, "dimensions_of_bonding": 3, "is_polar": false, "nearest_neighbours_Å": {"Cs–H": 3.21, "Cs–Au": 3.55, "Cs–Br": 3.55}, "neighbours": {"Cs1": "3 H (2 at 3.21 and 1 at 3.22 Å) and 3 Br at 3.56 Å [CsH₃Br₃ octahedron, uneven bonds, angles 84 to 95°]", "Cs2": "3 H (2 at 3.21 and 1 at 3.22 Å), 1 Au at 3.55 Å and 2 Br at 3.56 Å", "Cs3": "3 H (2 at 3.22 and 1 at 3.23 Å), 2 Au at 3.55 Å and 1 Br at 3.55 Å [CsH₃Br, with angles of 90, 95 and 172°]", "Au": "6 Cs at 3.55 Å [octahedron, angles 84 to 96°]", "H1 and H2": "6 Cs at 3.21 to 3.23 Å", "Br": "6 Cs (1 at 3.55 and 5 at 3.56 Å)"}, "lowest_mixture_of_other_formulas": [{"formula": "CsH", "space_group": "Pm-3m", "share_of_atoms": 0.5, "formation_energy_eV_per_atom": -0.3, "structure_is_from": "the Materials Project"}, {"formula": "CsBr", "space_group": "Pm-3m", "share_of_atoms": 0.333, "formation_energy_eV_per_atom": -2.06, "structure_is_from": "the Materials Project"}, {"formula": "CsAu", "space_group": "Cmcm", "share_of_atoms": 0.167, "formation_energy_eV_per_atom": -0.321, "structure_is_from": "Alexandria"}], "energy_above_that_mixture_meV_per_atom": 50}, "structure": {"cell": {"a": 20.899, "b": 4.741, "c": 9.623, "beta": 104.08}, "sites": [["Cs", "4i", 0.1586, 0, 0.6043], ["Cs", "4i", 0.1743, 0, 0.0625], ["Cs", "4i", 0.4918, 0, 0.2696], ["Au", "2a", 0, 0, 0], ["H", "2c", 0, 0, 0.5], ["H", "4i", 0.3328, 0, 0.1665], ["Br", "4i", 0.3336, 0, 0.6669]], "relaxed_in": "r²SCAN+rVV10", "before_relaxation": {"source": "a calculated one from the Alexandria database", "space_group": "C2/m", "cell": {"a": 21.409, "b": 4.859, "c": 9.848, "beta": 104.15}, "sites": [["Cs", "4i", 0.16, 0, 0.6004], ["Cs", "4i", 0.1741, 0, 0.0658], ["Cs", "4i", 0.4928, 0, 0.2691], ["Au", "2a", 0, 0, 0], ["H", "2c", 0, 0, 0.5], ["H", "4i", 0.3325, 0, 0.1678], ["Br", "4i", 0.3337, 0, 0.6675]]}}, "notes_on_the_results": {"notes": ["The CsH in the mixture lies 7 meV per atom below a measured form, which is in space group Fm-3m (COD 9008622).", "The CsAu in the mixture lies 4 meV per atom below a measured form, which is in space group Pm-3m (COD 1517937).", "No moments survive from a start with parallel spins.", "The band gap is direct, at a point near k = (0, 0.5, 0). The conduction bands are as low at the zone-boundary point k = (0.5, 0.5, 0), to within 0.01 eV. Here k is in the reciprocal axes of the conventional cell."], "on_the_method": {"known_error": "On compounds with a large volume per atom in our tests, it missed measured formation enthalpies by 0.06 eV per atom and volumes by 1.7% on average. Its competing phases and elements may have used any of our builds. Put on one zero, their energies agreed within 0.13 meV per atom in nine of ten, but about one magnetic run in fifty ended in another state."}}, "run_times": {"relaxation_and_ground_state": ["The learned potential PET-MAD, first guess at the structure, which DFT may not use (12 atoms): 7 s on 4 vCPUs (AMD EPYC).", "Our DFT code, r²SCAN+rVV10 single point, 2 runs (12 atoms): 11 s (15 k-points) and 19 s (25 k-points, spin-polarised) on 4 vCPUs (Intel Xeon).", "Our DFT code, r²SCAN+rVV10 relaxation, 2 runs (12 atoms): 10 s (25 k-points, 6 steps) and 10 s (96 k-points, 2 steps) on 16 vCPUs (Intel Xeon).", "Our DFT code, r²SCAN+rVV10 single point with band energies, 2 runs (12 atoms, 24 k-points): 7 s (bands at 49 k-points) and 9 s (bands at 75 k-points) on 16 vCPUs (AMD EPYC).", "Our DFT code, r²SCAN+rVV10 single point with band energies (12 atoms, 24 k-points, bands at 15 k-points): 18 s on 4 vCPUs (Intel Xeon).", "Our DFT code, r²SCAN+rVV10+SOC single point with band energies (12 atoms, 15 k-points, bands at 10 k-points): 9 s on 16 vCPUs (Intel Xeon).", "Together these used 16 vCPU-minutes."]}}